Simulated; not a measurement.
{"formula": "Cr2VI6", "space_group": "C2/m", "property": "refractive index and optical absorption", "method": {"name": "r²SCAN+U+rVV10 by independent particles, moved to HSE06's gap, without excitons, local fields, phonons or spin–orbit coupling", "program": "dft", "known_error": "We have no test on magnets, and in our tests on 54 other crystals with direct gaps over 1.2 eV, it missed the refractive index measured below the gap by 3% on average."}, "notes": ["HSE06 can hold up moments and open a false gap in a compound that is really a metal, as many with one d electron or a mixed valence are.", "The onsets share the error of HSE06's gap. In our tests on 44 magnetic insulators of 3d metals, HSE06 missed the measured gap, mostly an edge of absorption, by 0.7 eV on average, and was usually too wide.", "Coordinates of k are in the reciprocal axes of the conventional cell.", "The remaining notes are on the crystal's structure and ground state.", "In our tests on five chlorides and bromides, the gap in r²SCAN with a U was up to 1.5 eV too narrow.", "r²SCAN+U+rVV10 can choose the wrong magnetic order, or give one to a crystal that really has none."], "caution": "Some of these results are doubtful; see the notes after them.", "structure": {"cell": {"a": 18.813, "b": 4.008, "c": 8.172, "beta": 103.06}, "sites": [["Cr", "4i", 0.3384, 0, 0.6594], ["V", "2a", 0, 0, 0], ["I", "4i", 0.1588, 0, 0.0993], ["I", "4i", 0.1655, 0, 0.5774], ["I", "4i", 0.5054, 0, 0.7584]], "relaxed_in": "r²SCAN+U+rVV10 (U = 1 eV on Cr and 1 eV on V)", "starting_structure": "a calculated one from the Alexandria database"}, "values": {"refractive_index_at_long_wavelengths": 2.21, "electronic_permittivity": 4.9, "refractive_index_at_589_nm": 2.23, "refractive_index_at_589_nm_by_polarisation": {"at 4° from a": 1.94, "nearly perpendicular to the ab plane": 2.26, "along b": 2.47}, "birefringence_at_long_wavelengths": 0.145, "birefringence_at_589_nm": 0.532, "abbe_number": null, "onset_of_direct_absorption_at_1_per_μm_eV": 1.83, "onset_above_band_gap_eV": 0.18, "onset_of_direct_absorption_at_10_per_μm_eV": 2.04, "direct_absorption_at_589_nm_per_μm": 9.3, "efficiency_of_an_ideal_solar_cell_0.5_μm_thick_by_direct_absorption_percent": 22.9}, "ground_state": {"method": "r²SCAN+U+rVV10", "program": "dft", "energy_above_hull_meV_per_atom": 15, "magnetic_order": "ferromagnetic", "kind_of_order_is_decided_in_this_method": false}, "notes_on_the_results": {"notes": ["Every transition is moved up by 1.15 eV, which makes the least direct gap 1.81 eV, as in HSE06. The band gap in HSE06 is 1.65 eV, and without phonons nothing is absorbed between the two.", "The transition across r²SCAN+U+rVV10's least direct gap, at a point near k = (1.04, 0.19, −0.48), is forbidden or nearly so: its Kane energy 2|p|²/m is under 0.01 eV. No transition at that point up to 3.0 eV higher has a mean Kane energy of 1 eV.", "The polarisations' onsets lie close together: their spread, from where one reaches 1 per μm to where all do, is 0.03 eV.", "Up to 9 eV, the mean ε₂, smoothed by 0.1 eV, has peaks of 1.7 at 2.1 eV, 0.91 at 2.7 eV, 1.7 at 4.0 eV and 6.6 at 6.6 eV.", "Light of 589 nm lies above the direct gap, so the index there is the real part of a complex one, which we haven't tested and which can change fast with the wavelength. The mean index doesn't rise from 656 nm to 486, where it is 2.56 and 2.33, so it has no Abbe number.", "Sunlight (AM1.5G) offers 24.2 mA/cm² above the band gap of 1.65 eV, of which a film 500 nm thick on a mirror, with no reflection at its front, absorbs 18.6 by direct transitions. With only the radiative loss of a perfect absorber with that gap, a film's efficiency would be 22.9%. That is as uncertain as the absorption near the edge.", "The shift exceeds the gap that it corrects, so the strength of the absorption near the edge is uncertain. Where that absorption is strong, the index is uncertain too, even at long wavelengths. In a magnet one shift for all transitions is crude, and those within an ion's own shell, which colour many such crystals, are missing. Local fields would lower the index and the absorption most for light polarised perpendicular to its layers. In our tests on four layered semiconductors, that index less the one within the layers was 0.2 to 0.6 too high, so a large birefringence may be half the real one, and a small one many times too small or of the wrong sign. If p, d or f levels of I form a band edge, spin–orbit coupling mixes them, which can brighten a weak or forbidden transition, though not one that parity forbids.", "The remaining notes are on the crystal's structure and ground state.", "The magnetic order is undecided, since the lowest states are too close to rank with confidence.", "The gap depends on the order: in r²SCAN+U+rVV10 and on the same k-points, another state, with opposed spins and no net moment, has a gap that is 0.18 eV wider."]}, "run_times": {"this_property": ["HSE06 single point with band energies (9 atoms, 30 k-points, bands at 8 k-points, spin-polarised): 93 s on 16 vCPUs (Intel Xeon).", "r²SCAN+U+rVV10 single point with independent-particle optics (9 atoms, 240 k-points, 120-point k-mesh for the optics, 144 bands, k·p interpolation between the k-points, spin-polarised): 91 s on 16 vCPUs (Intel Xeon).", "r²SCAN+U+rVV10 single point with independent-particle optics (9 atoms, 240 k-points, 1 k-point for the optics, 31 empty bands, spin-polarised): 1.8 min on 16 vCPUs (Intel Xeon).", "Together these used 77 vCPU-minutes."]}}